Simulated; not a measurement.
{"series": "Ru(cyclo[CCHCHCHCHCH])*, on the clean faces of conductors", "what_changes": "the face", "about": "These values are gathered from the members' own records, and the series may have further members that aren't given here. A pair of members is compared in the methods that have both. The methods disagree on it if two put it in opposite orders, each by more than any stated margin, and it's otherwise too close to tell if one is within that margin. Signs are counted likewise. A percentage is null where the mean size is within the margin. Agreement between methods doesn't show that they're right.", "quantities": [{"quantity": "the energy of Ru(solid) + 6 CH4(g) → Ru(cyclo[CCHCHCHCHCH])* + 9.5 H2(g), in eV", "methods_and_checks": ["Plane-wave PAW DFT. rev-vdW-DF2 made the structures and vibrations, from starts that learned potentials proposed, and r²SCAN+rVV10, optB88-vdW and RPBE are single points on those structures. optB88-vdW is close kin to rev-vdW-DF2, so their agreement shows little, and RPBE has no dispersion, so it binds large fragments too weakly. A star marks what is adsorbed. Each fragment is alone in its cell on a clean face, where a film that grows is crowded and rough. Energies are electronic, with no zero-point energy unless they say so. Against 9 binding energies of H, O and small molecules on Ru, Rh and Ir, derived from measurements, the mean absolute error was 0.33 eV (29% of the mean size) in rev-vdW-DF2, 0.49 (43%) in r²SCAN+rVV10, 0.33 (29%) in optB88-vdW and 0.29 (25%) in RPBE. In rev-vdW-DF2, all of them were too strong. RPBE's error is mostly that of NH₃ and two alkanes, which it binds too weakly or not at all. In rev-vdW-DF2, 7 differences between them of over 0.2 eV (0.61 on average) were 25% off, and 100% had the right sign. So rev-vdW-DF2 missed our pass mark (0.2 eV and 25%, with differences under 50% off and 85% right in sign). Trends between faces are barely tested. No measured case had a halogen, a precursor or a large ligand, or was on Mo or a compound. In all 26 whole reactions that were checked against tabulated enthalpies (of metal halides, carbonyls and RuO₄), all four methods put the way from the gaseous precursor to the film too far uphill, by a mean 1.6 to 1.9 eV a molecule (47% to 57% of the mean size). Their spread doesn't show this error, and how it's shared among the steps is unknown."], "members": [{"member": "CsCl-type RuSi(110)", "rev-vdW-DF2": 7.39, "r²SCAN+rVV10": 8.15, "optB88-vdW": 7.4, "RPBE": 9.02}, {"member": "Ru(0001)", "note": "It has a ring that lies on the slab, and holds its Ru by only one carbon, so it's well on the way to splitting.", "rev-vdW-DF2": 6.07, "r²SCAN+rVV10": 6.7, "optB88-vdW": 6.15, "RPBE": 8.31}, {"member": "Ru(10-11)", "note": "It has a ring that lies on the slab, and holds its Ru by only one carbon, so it's well on the way to splitting.", "rev-vdW-DF2": 5.27, "r²SCAN+rVV10": 5.88, "optB88-vdW": 5.33, "RPBE": 7.47}, {"member": "Ru(10-15)", "note": "It has a ring that lies on the slab, and holds its Ru by only one carbon, so it's well on the way to splitting.", "rev-vdW-DF2": 4.72, "r²SCAN+rVV10": 5.29, "optB88-vdW": 4.81, "RPBE": 6.9}, {"member": "RuAl(100)", "rev-vdW-DF2": 6.8, "r²SCAN+rVV10": 7.84, "optB88-vdW": 6.68, "RPBE": 8.05}, {"member": "RuAl(110)", "note": "It has a ring that lies on the slab, and holds its Ru by only one carbon, so it's well on the way to splitting.", "rev-vdW-DF2": 6.08, "r²SCAN+rVV10": 6.75, "optB88-vdW": 6.14, "RPBE": 8.02}], "agreement": {"margin": 0.05, "all methods but RPBE": {"on_each_member's_sign": {"agree": 6, "disagree": 0}, "on_each_pair's_order": {"agree": 14, "disagree": 0, "too_close_to_tell": 1}}, "all methods": {"on_each_member's_sign": {"agree": 6, "disagree": 0}, "on_each_pair's_order": {"agree": 12, "disagree": 1, "too_close_to_tell": 2}}, "r²SCAN+rVV10 against rev-vdW-DF2": {"on_each_member's_sign": {"agree": 6, "disagree": 0}, "on_each_pair's_order": {"agree": 14, "disagree": 0, "too_close_to_tell": 1}, "mean_difference": 0.713, "mean_absolute_difference_as_percent_of_the_mean_size": 11.8, "mean_absolute_difference_in_changes_between_members_as_percent_of_their_mean_size": 15.8}, "optB88-vdW against rev-vdW-DF2": {"on_each_member's_sign": {"agree": 6, "disagree": 0}, "on_each_pair's_order": {"agree": 14, "disagree": 0, "too_close_to_tell": 1}, "mean_difference": 0.03, "mean_absolute_difference_as_percent_of_the_mean_size": 1.2, "mean_absolute_difference_in_changes_between_members_as_percent_of_their_mean_size": 7.0}, "RPBE against rev-vdW-DF2": {"on_each_member's_sign": {"agree": 6, "disagree": 0}, "on_each_pair's_order": {"agree": 12, "disagree": 1, "too_close_to_tell": 2}, "mean_difference": 1.91, "mean_absolute_difference_as_percent_of_the_mean_size": 31.5, "mean_absolute_difference_in_changes_between_members_as_percent_of_their_mean_size": 38.4}}}]}